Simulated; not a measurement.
{"material": "amorphous SiO₂/largely crystalline HfO₂ with an oxide layer of 50% Ca and 50% Nb, at 3.6×10¹⁴ cations/cm²", "family": "thinner and thicker dipole layers between amorphous silica and largely crystalline hafnia", "design": {"dopant": "Ca", "codopant": "Nb", "share": 50, "cations": 4}, "added_cations_1e14_per_cm2": {"Ca": 1.81, "Nb": 1.81}, "method": "Learned potentials made this structure. NEP89 quenched the two films, and PET-MAD relaxed them, and then, with every mass set to 25 u, melted the middle of the stack at 5000 K, held it at 3200 K for 4.5 ps, cooled it to 1400 K in 9 ps and then to 100 K, and relaxed it. r²SCAN at 500 eV (PAW, Γ point, dipole correction) then relaxed it for up to 12 steps, towards 0.12 eV/Å. Atoms tagged 0 stayed where the potentials put them, and those tagged 2 moved as one body. The undoped stacks' and crystalline oxides' values were calculated beforehand in the DFT code, with the same PAW files. A threshold shift is the vacuum step of a blank, which is the same stack with a layer of HfO₂, less this stack's. The blank's layer has as many cations as this one. What HSE06 adds to the blank is taken from a blank with eight. No cell was tested for whether bonds still join the silica to the hafnia.", "check_against_measurements": "At this dose the method failed its check. With La, Al and Y, mean shifts from the blank were 0.165 V off, where predicting no shift gives 0.166, though the three came out in the measured order. From the stack with no layer, which wasn't the check's zero, they were 0.05 V off. The measured values were interpolated or scaled from other doses, and the other elements and quantities are unchecked at this one. No measured shift was compared for Ca. No measured shift was compared for Nb.", "limits": "There is no silicon channel, gate metal or fixed charge, and the layer was put at the interface by hand. The potentials have no explicit long-range electrostatics. PET-MAD's energies favour large dipoles more than r²SCAN's do, so it probably exaggerates differences between layers. The slab's free faces can set its gap. The melt's height is fixed by an assumed volume for each oxide, which the added thickness mostly repeats.", "note": "This is one small glass. Its step scatters from glass to glass by 0.6 to 1.2 V, depending on the layer, so only the mean of many is a prediction. A state's shares are as the DFT code divides it among the atoms, and another division would give other shares.", "zero_of_the_shifts": "The blank only adds HfO₂ to HfO₂, which should shift nothing, yet its vacuum step lies 0.21 ± 0.05 V from that of the stack with no layer, for an unknown cause. So the zero of these shifts is unsure by about that much, and those from the blank were mostly more negative than the measured ones.", "threshold_shift_of_all_cells_V": {"mean": -0.224, "standard_error": 0.067, "cells": 128, "mean_from_the_stack_with_no_layer": -0.011}, "r2SCAN": {"vacuum_step_hafnia_less_silica_eV": -0.336, "slab_gap_eV": 3.351, "highest_filled_state_shares": {"O": 0.95, "Si": 0.0, "Hf": 0.05, "Nb": 0.0, "Ca": 0.0}, "lowest_empty_state_shares": {"O": 0.31, "Si": 0.02, "Hf": 0.05, "Nb": 0.61, "Ca": 0.01}, "threshold_shift_V": -1.325, "largest_force_left_eV_per_angstrom": 0.105, "dopants": {"Ca": {"effective_coordination_number": 5.51, "oxygen_bond_angstrom": 2.409, "share_of_its_oxygens_on_Si": 0.73, "share_of_its_oxygens_on_Hf": 0.55}, "Nb": {"effective_coordination_number": 5.02, "oxygen_bond_angstrom": 1.945, "share_of_its_oxygens_on_Si": 0.36, "share_of_its_oxygens_on_Hf": 0.64}}, "Si_O_Si_bridges": 42, "oxygens_on_one_Si": 12, "O_O_bonds": 0}, "structure_from_the_learned_potentials": {"cell_angstrom": [10.5, 10.5, 28.0], "elements": "O Si O O O O Si O O O Si O O O Si O O Si O Si O Si O O O Si O Si Si O Si Si O O O O Si O O O O O Si O O O O O Si Si Si Si O O O O O O O O Si O O Si Si Si O O Si O Si O O Hf O Hf Hf Hf Hf O Hf O Hf Hf O O Hf O Hf O Hf O Hf O O Hf O O O Hf O Hf O O O O O O O O O O Hf O O O O O O O O O O O Hf Hf Hf O Hf O O Hf O O O O Hf O Hf O Hf O O O O O O Nb O O Nb O Ca Ca O", "tags": "01010000100110100100010101110100001000111101111011010101101111101001001111221122122112121211222211111221222112212122211112221221111212111222212111111111111", "positions_angstrom": [[2.121, 7.28, 5.268], [6.78, 9.04, 9.868], [10.264, 1.556, 8.003], [2.674, 2.634, 11.997], [2.691, 8.242, 7.757], [8.355, 8.876, 6.822], [4.831, 10.38, 6.152], [0.05, 10.174, 6.042], [6.985, 1.297, 12.432], [6.27, 8.581, 8.39], [0.687, 0.964, 6.779], [4.315, 9.707, 19.09], [1.439, 2.194, 9.815], [10.127, 7.461, 5.639], [2.226, 6.794, 11.105], [0.096, 8.623, 8.055], [5.405, 4.219, 6.418], [4.88, 5.704, 10.193], [1.073, 3.748, 7.608], [0.381, 2.865, 8.762], [3.674, 9.359, 5.573], [8.988, 3.789, 11.0], [3.021, 3.514, 5.745], [8.022, 8.0, 10.311], [0.8, 4.905, 5.284], [8.199, 7.002, 14.296], [8.038, 7.146, 12.695], [6.958, 0.377, 13.729], [0.868, 6.426, 5.852], [6.182, 6.19, 10.987], [1.425, 3.586, 6.032], [3.498, 0.993, 8.374], [4.831, 1.484, 5.678], [4.603, 10.494, 7.744], [7.259, 0.082, 9.988], [6.742, 6.724, 6.661], [9.913, 8.779, 6.593], [4.023, 2.496, 7.976], [3.553, 0.823, 9.973], [1.941, 5.247, 11.499], [9.352, 0.601, 11.471], [8.58, 5.359, 10.871], [6.857, 8.356, 6.904], [4.325, 4.354, 10.906], [1.852, 7.848, 12.27], [9.983, 3.774, 9.693], [3.693, 6.821, 10.4], [1.055, 6.288, 7.47], [3.138, 4.217, 12.03], [7.699, 6.632, 11.209], [1.317, 7.613, 8.36], [5.346, 8.766, 12.529], [0.813, 2.128, 5.629], [7.8, 9.633, 16.876], [2.126, 0.716, 7.522], [0.312, 9.846, 13.763], [8.429, 0.258, 14.547], [6.137, 9.443, 5.908], [7.867, 2.684, 10.502], [1.198, 7.371, 9.943], [9.663, 9.668, 14.894], [9.478, 3.413, 12.484], [3.497, 4.713, 13.51], [5.452, 5.758, 7.031], [7.904, 1.16, 11.067], [3.242, 7.932, 6.24], [4.287, 6.706, 6.424], [5.594, 8.79, 10.936], [4.372, 2.923, 6.433], [5.309, 5.519, 8.638], [2.375, 1.438, 10.901], [5.141, 7.362, 13.308], [0.824, 4.284, 14.251], [0.562, 6.179, 17.455], [2.541, 3.421, 20.711], [4.291, 4.835, 21.197], [5.944, 5.41, 18.17], [9.488, 3.402, 18.581], [4.29, 10.082, 21.21], [6.045, 5.947, 20.917], [6.126, 9.252, 18.32], [9.54, 3.418, 20.715], [0.79, 4.833, 21.197], [2.493, 8.942, 18.654], [3.194, 2.116, 17.029], [2.54, 0.695, 20.914], [9.418, 9.29, 18.25], [4.29, 8.709, 22.682], [1.265, 1.138, 16.529], [7.787, 3.46, 22.67], [4.234, 0.529, 16.198], [6.17, 7.276, 18.309], [9.542, 2.167, 22.299], [2.54, 8.669, 20.727], [4.287, 3.463, 22.668], [0.792, 10.081, 21.21], [2.644, 0.526, 14.802], [6.893, 7.225, 15.194], [0.852, 2.3, 18.134], [2.213, 5.468, 14.934], [8.061, 2.806, 15.377], [7.793, 4.833, 21.2], [0.79, 6.267, 22.728], [7.781, 9.882, 19.222], [4.291, 1.024, 22.727], [6.038, 3.423, 20.713], [6.038, 8.67, 20.727], [0.768, 4.687, 19.038], [9.617, 7.418, 17.982], [0.791, 1.023, 22.729], [0.794, 3.462, 22.668], [9.199, 8.158, 14.769], [2.541, 7.414, 22.306], [4.278, 4.638, 18.953], [7.796, 6.267, 22.73], [9.54, 0.69, 20.919], [6.043, 0.696, 20.916], [7.727, 4.592, 18.829], [3.094, 7.69, 14.808], [6.671, 9.378, 13.26], [0.737, 9.879, 19.022], [9.542, 5.945, 20.912], [9.539, 8.667, 20.726], [4.291, 6.268, 22.726], [7.527, 1.107, 16.498], [7.789, 10.081, 21.212], [6.041, 2.171, 22.297], [0.783, 6.644, 15.59], [2.518, 3.579, 18.374], [8.682, 1.749, 17.959], [5.808, 0.841, 17.486], [2.542, 2.172, 22.296], [2.606, 10.083, 17.042], [2.54, 5.947, 20.912], [2.165, 7.161, 18.083], [5.01, 8.991, 16.352], [2.374, 9.315, 13.653], [7.791, 1.022, 22.732], [9.542, 7.413, 22.306], [0.791, 8.708, 22.682], [6.043, 7.416, 22.308], [9.836, 4.422, 16.814], [7.786, 8.707, 22.684], [4.111, 9.733, 12.866], [0.123, 2.071, 15.248], [2.226, 4.723, 16.785], [5.947, 0.885, 14.898], [5.003, 7.384, 15.297], [8.708, 5.504, 14.55], [4.935, 5.814, 16.315], [9.553, 3.872, 14.976], [1.695, 0.245, 11.747], [10.442, 9.22, 11.282], [0.357, 1.715, 13.0], [10.314, 10.045, 16.367]]}, "structure_after_r2SCAN": {"cell_angstrom": [10.5, 10.5, 28.0], "elements": "O Si O O O O Si O O O Si O O O Si O O Si O Si O Si O O O Si O Si Si O Si Si O O O O Si O O O O O Si O O O O O Si Si Si Si O O O O O O O O Si O O Si Si Si O O Si O Si O O Hf O Hf Hf Hf Hf O Hf O Hf Hf O O Hf O Hf O Hf O Hf O O Hf O O O Hf O Hf O O O O O O O O O O Hf O O O O O O O O O O O Hf Hf Hf O Hf O O Hf O O O O Hf O Hf O Hf O O O O O O Nb O O Nb O Ca Ca O", "tags": "01010000100110100100010101110100001000111101111011010101101111101001001111221122122112121211222211111221222112212122211112221221111212111222212111111111111", "positions_angstrom": [[2.121, 7.28, 5.268], [6.786, 9.076, 9.837], [10.264, 1.556, 8.003], [2.666, 2.627, 11.962], [2.691, 8.242, 7.757], [8.355, 8.876, 6.822], [4.831, 10.38, 6.152], [0.05, 10.174, 6.042], [6.834, 1.296, 12.255], [6.27, 8.581, 8.39], [0.687, 0.964, 6.779], [4.014, 9.922, 18.864], [1.478, 2.208, 9.768], [10.127, 7.461, 5.639], [2.194, 6.791, 11.098], [0.096, 8.623, 8.055], [5.405, 4.219, 6.418], [4.863, 5.713, 10.186], [1.073, 3.748, 7.608], [0.381, 2.865, 8.762], [3.674, 9.359, 5.573], [8.943, 3.83, 10.978], [3.021, 3.514, 5.745], [8.036, 8.03, 10.233], [0.8, 4.905, 5.284], [8.063, 7.091, 14.209], [7.935, 7.318, 12.61], [6.784, 0.465, 13.609], [0.868, 6.426, 5.852], [6.184, 6.197, 10.947], [1.425, 3.586, 6.032], [3.498, 0.993, 8.374], [4.831, 1.484, 5.678], [4.603, 10.494, 7.744], [7.273, 0.115, 9.882], [6.742, 6.724, 6.661], [9.913, 8.779, 6.593], [4.023, 2.496, 7.976], [3.557, 0.808, 9.97], [1.915, 5.229, 11.441], [9.311, 0.7, 11.408], [8.608, 5.42, 10.886], [6.857, 8.356, 6.904], [4.318, 4.35, 10.874], [1.768, 7.834, 12.248], [9.998, 3.758, 9.729], [3.678, 6.83, 10.414], [1.055, 6.288, 7.47], [3.122, 4.214, 11.988], [7.684, 6.687, 11.16], [1.317, 7.613, 8.36], [5.225, 8.791, 12.469], [0.813, 2.128, 5.629], [7.568, 9.792, 16.696], [2.126, 0.716, 7.522], [0.154, 9.883, 13.648], [8.27, 0.375, 14.387], [6.137, 9.443, 5.908], [7.821, 2.755, 10.44], [1.18, 7.356, 9.927], [9.477, 9.776, 14.766], [9.357, 3.443, 12.492], [3.46, 4.734, 13.454], [5.452, 5.758, 7.031], [7.858, 1.214, 10.977], [3.242, 7.932, 6.24], [4.287, 6.706, 6.424], [5.606, 8.825, 10.9], [4.372, 2.923, 6.433], [5.309, 5.519, 8.638], [2.366, 1.429, 10.873], [5.01, 7.386, 13.232], [0.761, 4.282, 14.126], [0.331, 6.324, 17.2], [2.244, 3.633, 20.491], [3.995, 5.047, 20.977], [5.665, 5.592, 18.047], [9.223, 3.613, 18.362], [3.994, 10.294, 20.99], [5.749, 6.159, 20.696], [5.843, 9.455, 18.134], [9.243, 3.629, 20.495], [0.494, 5.044, 20.977], [2.212, 9.101, 18.438], [2.922, 2.223, 16.924], [2.244, 0.907, 20.694], [9.15, 9.408, 18.086], [3.993, 8.92, 22.462], [1.015, 1.252, 16.496], [7.49, 3.671, 22.449], [4.002, 0.699, 16.003], [5.854, 7.473, 18.061], [9.245, 2.378, 22.079], [2.244, 8.881, 20.507], [3.991, 3.675, 22.448], [0.495, 10.292, 20.99], [2.476, 0.684, 14.577], [6.754, 7.206, 15.122], [0.578, 2.471, 18.022], [2.092, 5.535, 14.787], [7.883, 2.922, 15.164], [7.496, 5.045, 20.98], [0.494, 6.479, 22.508], [7.504, 10.064, 19.017], [3.995, 1.236, 22.507], [5.741, 3.634, 20.493], [5.742, 8.882, 20.507], [0.492, 4.888, 18.83], [9.385, 7.549, 17.765], [0.495, 1.234, 22.508], [0.497, 3.673, 22.447], [9.004, 8.268, 14.73], [2.245, 7.626, 22.086], [3.974, 4.838, 18.786], [7.5, 6.478, 22.51], [9.244, 0.902, 20.699], [5.746, 0.907, 20.696], [7.463, 4.802, 18.634], [2.986, 7.777, 14.724], [6.484, 9.434, 13.28], [0.479, 10.099, 18.774], [9.246, 6.157, 20.692], [9.242, 8.878, 20.505], [3.994, 6.48, 22.506], [7.311, 1.262, 16.333], [7.493, 10.292, 20.992], [5.745, 2.382, 22.077], [0.644, 6.75, 15.334], [2.249, 3.728, 18.236], [8.433, 1.941, 17.783], [5.576, 1.028, 17.294], [2.245, 2.383, 22.076], [2.369, 10.171, 16.774], [2.243, 6.159, 20.692], [1.901, 7.319, 17.894], [4.823, 9.179, 16.156], [2.245, 9.372, 13.598], [7.495, 1.233, 22.512], [9.246, 7.625, 22.086], [0.495, 8.92, 22.462], [5.746, 7.628, 22.088], [9.623, 4.559, 16.587], [7.49, 8.919, 22.463], [3.955, 9.737, 12.724], [-0.068, 2.139, 15.144], [2.004, 4.855, 16.64], [5.756, 1.049, 14.716], [4.872, 7.48, 15.226], [8.638, 5.604, 14.321], [4.694, 5.878, 16.181], [9.397, 3.928, 14.726], [1.62, 0.25, 11.671], [10.348, 9.263, 11.249], [0.388, 1.768, 12.966], [10.089, 10.159, 16.241]]}, "run_times": ["melt and quench of 2 cells with the learned potential PET-MAD, 64 runs (155 atoms): 2,238 to 5,243 s each on 4 vCPUs (AMD EPYC, Intel Xeon).", "r²SCAN relaxation, 128 runs (155 atoms): 98 to 640 s each on 16 vCPUs (AMD EPYC, Intel Xeon).", "HSE06 single point, 4 runs (155 atoms): 400 to 647 s each on 16 vCPUs (AMD EPYC)."]}